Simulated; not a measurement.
{"formula": "Ti2Bi", "space_group": "I4/mmm", "property": "optical response and colour of a metal", "method": {"name": "r²SCAN", "program": "dft", "known_error": "In our tests on 21 metals, its reflectance near 633 nm missed the measured one by 4 percentage points in the median, but by 19 to 28 in copper, TiN and AuAl₂, and in an earlier test by 38 in VN."}, "notes": ["The spectrum is that of independent particles, without local fields or spin–orbit coupling. The free electrons' damping isn't calculated, but taken as 0.1 eV. The transitions between bands are smeared by 0.1 eV, and their lifetimes, which would smooth peaks and dips, are left out.", "A reflectance is a flat surface's at normal incidence, and the colour is that of its mirror reflection in daylight. They and ε are means over polarisations. The film is free-standing and has that mean ε, and the sunlight is AM1.5G. The sphere is far smaller than the wavelength, and a value for a range is a mean over photon energy.", "These are the figures of the magnetic order that is given, and can change much with that order. The plasma energy and colour can be far off if the moments are false.", "The lowest plasmon is taken as the first energy at which ε₁ rises through zero with an ε₂ under 2, or under 5 if that zero is sharp. The strongest peak of energy loss can lie far higher. Over 8 eV ε₁ often grazes zero, so the plasmon can be many eV wide, and another zero could have counted. Its energy hasn't been tested against measurement.", "The remaining notes are on the crystal's structure and ground state.", "A crystal with this formula and space group has been made, but this one began from another, predicted structure, and needn't have the same arrangement of atoms."], "caution": "The crystal's structure or ground state is in some doubt; see the notes after the results.", "values": {"unscreened_plasma_energy_of_free_electrons_eV": 2.78, "least_unscreened_plasma_energy_over_polarisations_eV": 2.54, "polarisation_of_plasmon_and_onset": "along c", "lowest_plasmon_eV": 17.38, "interband_onset_eV": null, "reflectance_percent": {"450 nm": 55, "550 nm": 55, "633 nm": 57, "650 nm": 57}, "permittivity_at_633_nm": {"ε1": 6.4, "ε2": 29}, "interband_ε2": {"0.5 eV": 26, "0.75 eV": 29, "1 eV": 35, "1.25 eV": 28, "1.5 eV": 27, "2 eV": 28, "3 eV": 18, "5 eV": 11}, "colour_CIELAB": {"L*": 80, "a*": 1, "b*": 1, "C*": 2}, "sunlight_absorbed_by_an_opaque_piece_percent": 45, "daylight_through_a_10_nm_film_percent": 17, "width_of_hyperbolic_range_eV": 0.0, "absorption_of_a_small_sphere_in_water_um2_per_um3": {"400 to 700 nm": 12, "700 to 1350 nm": 3.7}, "mean_interband_ε2_from_800_to_2500_nm": 29}, "structure": {"cell": {"a": 3.591, "c": 9.011}, "sites": [["Ti", "4e", 0, 0, 0.3307], ["Bi", "2a", 0, 0, 0]], "relaxed_in": "r²SCAN", "starting_structure": "a calculated one from the Open Quantum Materials Database"}, "ground_state": {"method": "r²SCAN", "program": "dft", "energy_above_hull_meV_per_atom": 61, "magnetic_order": "ferromagnetic"}, "notes_on_the_results": {"notes": ["The free electrons' plasma energy is 2.78 eV (2.5 across c and 3.2 along c). The plasmon is given for light polarised along c, where the crystal conducts best. That polarisation's ε₁ first rises through zero at 0.48 eV, but with an ε₂ of 38 that is too damped to count as a plasmon. The lowest zero that is sharp, or has little loss, is the plasmon at 17.38 eV.", "Up to 8 eV, the mean ε₂ of the transitions between bands has a local peak of 35 at 1.0 eV. For light polarised along c, the ε₂ of the transitions between bands is already over 1 at 0.3 eV, the lowest energy that is looked at, so no onset is given. A clear window, in which it stays under 1 just above the plasmon, is looked for only where the plasmon lies under 5 eV.", "At 633 nm, by axis, ε is 11 + 29i across c and −2.6 + 29i along c. Depending on the polarisation, it reflects 55% across c and 61% along c, a contrast of 6 points.", "The absorption of a small sphere of it in water has no strong, clear peak between 0.5 and 5 eV, but rises to 47 μm² per μm³ by 5 eV. The sphere's plasmon needs ε₁ near −3.5 and a small ε₂.", "From 3.38 eV to 3.88 eV, ε₁ is negative for one polarisation and positive for another, and that is the widest of several such stretches. But to count as hyperbolic it has to be larger in size than ε₂ in both, and no such range is 0.05 eV wide. Within that stretch it comes nearest at 3.48 eV, where ε is −1.7 + 13i across c and 1.6 + 11i along c.", "The remaining notes are on the crystal's structure and ground state.", "The crystal lies 61 meV per atom above another structure of this formula, one from the Materials Project in space group I4/mmm too but with its atoms arranged differently.", "DFT often gives a metal weak moments that the real one lacks, so this one's may not be real."]}, "run_times": {"this_property": ["r²SCAN single point with independent-particle optics (3 atoms, 4,000 k-points, 49 bands, k·p interpolation between the k-points, spin-polarised): 87 s on 4 vCPUs (AMD EPYC)."]}}